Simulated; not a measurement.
{"material": "amorphous SiO₂/largely crystalline HfO₂ with an oxide layer of 75% Pb and 25% Sr", "family": "dipole layers between amorphous silica and largely crystalline hafnia", "design": {"dopant": "Pb", "codopant": "Sr", "share": 25}, "added_cations_1e14_per_cm2": {"Pb": 5.44, "Sr": 1.81}, "method": "Learned potentials made this structure. NEP89 quenched the two films, and PET-MAD relaxed them, and then, with every mass set to 25 u, melted the middle of the stack at 5000 K, held it at 3200 K for 4.5 ps, cooled it to 1400 K in 9 ps and then to 100 K, and relaxed it. r²SCAN at 500 eV (PAW, Γ point, dipole correction) then relaxed it for up to 12 steps, towards 0.12 eV/Å. Atoms tagged 0 stayed where the potentials put them, and those tagged 2 moved as one body. The undoped stacks' and crystalline oxides' values were calculated beforehand in the DFT code, with the same PAW files. A threshold shift is the vacuum step of a blank, which is the same stack with a layer of HfO₂, less this stack's.", "check_against_measurements": "This method missed its check: for six elements, differences between mean shifts were 0.32 V off, where 0.25 was allowed and predicting no change gives 0.44. That supports a large change's direction, and not its size. The other quantities are unchecked. No measured shift was compared for Pb. Measured with Sr alone, in other stacks: the most negative of five caps of unknown dose (Kirsch et al., Applied Physics Letters, 2008), whose shifts were 0.25 to 0.6 V in size (Sivasubramani et al., VLSI Symposium 2007).", "limits": "There is no silicon channel, gate metal or fixed charge, and the layer was put at the interface by hand. The potentials have no explicit long-range electrostatics. PET-MAD's energies favour large dipoles more than r²SCAN's do, so it probably exaggerates differences between layers. The slab's free faces can set its gap. The melt's height is fixed by an assumed volume for each oxide, which the added thickness mostly repeats.", "note": "This is one small glass. Its step scatters from glass to glass by 0.6 to 1.2 V, depending on the layer, so only the mean of many is a prediction. A state's shares are as the DFT code divides it among the atoms, and another division would give other shares.", "zero_of_the_shifts": "The blank only adds HfO₂ to HfO₂, which should shift nothing, yet its vacuum step lies 0.26 ± 0.05 V from that of the stack with no layer, for an unknown cause. So the zero of these shifts is unsure by about that much, and those from the blank were mostly more negative than the measured ones.", "threshold_shift_of_all_cells_V": {"mean": -1.01, "standard_error": 0.082, "cells": 128, "mean_from_the_stack_with_no_layer": -0.745}, "r2SCAN": {"vacuum_step_hafnia_less_silica_eV": -0.005, "slab_gap_eV": 3.53, "highest_filled_state_shares": {"O": 0.81, "Si": 0.01, "Hf": 0.02, "Pb": 0.15, "Sr": 0.02}, "lowest_empty_state_shares": {"O": 0.49, "Si": 0.12, "Hf": 0.02, "Pb": 0.35, "Sr": 0.02}, "threshold_shift_V": -1.786, "largest_force_left_eV_per_angstrom": 0.435, "dopants": {"Pb": {"effective_coordination_number": 3.14, "oxygen_bond_angstrom": 2.311, "share_of_its_oxygens_on_Si": 0.47, "share_of_its_oxygens_on_Hf": 0.53}, "Sr": {"effective_coordination_number": 4.93, "oxygen_bond_angstrom": 2.506, "share_of_its_oxygens_on_Si": 0.55, "share_of_its_oxygens_on_Hf": 0.64}}, "Si_O_Si_bridges": 42, "oxygens_on_one_Si": 11, "O_O_bonds": 0}, "structure_from_the_learned_potentials": {"cell_angstrom": [10.5, 10.5, 30.0], "elements": "O O Si O Si O Si O O O O Si O Si O O Si O O O O O O Si O O O O Si O O O Si Si Si O O Si O O Si O Si O O Si Si O O Si O Si Si O Si Si O O O O O O O O O O O Si O O Si Si Hf O O Hf O Hf Hf O O O O O O Hf O Hf O O O O O Hf Hf O Hf Hf O O Hf Hf O O Hf Hf Hf O O Hf O Hf O O O O O O Hf Hf O O O Hf O Hf O O O O O O O O O O O O Hf O O O Hf Hf Pb O Pb Pb O Pb Sr O O O O O O Pb Sr Pb", "tags": "1110001100010010101011111100111101111010010011000101000010111001101101012222221122122222112122221221112112112121112222121212112111211111211211211111111111111111", "positions_angstrom": [[7.151, 3.373, 10.915], [3.613, 5.409, 10.315], [0.499, 6.135, 11.035], [10.055, 2.446, 9.228], [4.059, 4.326, 6.278], [10.076, 6.903, 8.07], [3.295, 6.002, 11.803], [9.033, 0.766, 13.237], [9.13, 8.247, 6.191], [6.52, 6.773, 8.033], [8.006, 0.011, 6.123], [4.258, 8.747, 10.836], [5.602, 4.932, 6.212], [1.937, 6.441, 5.97], [1.14, 7.264, 10.026], [5.473, 0.71, 6.86], [2.988, 7.673, 17.219], [7.048, 4.171, 8.265], [7.141, 6.922, 12.44], [9.766, 10.467, 7.976], [8.875, 0.482, 10.457], [5.572, 8.113, 10.156], [3.426, 9.46, 9.63], [3.51, 0.595, 9.616], [4.855, 3.334, 9.509], [9.716, 6.657, 11.82], [3.003, 5.303, 5.432], [2.064, 6.485, 7.595], [9.397, 10.421, 11.882], [6.974, 6.966, 15.553], [2.092, 3.382, 9.581], [4.152, 5.41, 13.008], [3.913, 1.186, 6.705], [8.354, 7.513, 11.607], [6.432, 3.483, 9.564], [4.505, 9.848, 12.043], [1.691, 5.794, 12.094], [9.46, 9.825, 6.486], [2.291, 7.227, 15.813], [7.665, 1.368, 8.318], [1.809, 9.397, 6.228], [8.086, 7.647, 9.989], [6.841, 5.403, 7.21], [6.835, 9.361, 8.237], [8.749, 8.984, 12.146], [0.583, 3.264, 10.186], [6.793, 7.977, 9.092], [0.389, 10.054, 5.702], [3.007, 0.001, 5.995], [5.198, 0.851, 11.802], [3.948, 2.685, 5.986], [3.46, 4.169, 9.307], [1.074, 7.456, 8.431], [0.328, 6.162, 5.665], [9.141, 1.09, 8.992], [9.542, 6.713, 6.543], [4.623, 2.162, 12.485], [3.537, 4.511, 7.759], [5.056, 0.89, 10.138], [6.692, 0.608, 12.371], [0.054, 4.781, 10.272], [3.166, 1.264, 8.15], [1.465, 8.93, 7.79], [0.652, 2.536, 11.639], [3.492, 7.611, 11.672], [2.218, 7.992, 5.466], [0.512, 10.343, 11.819], [7.481, 0.655, 13.81], [8.254, 5.712, 6.43], [2.543, 1.07, 10.808], [6.946, 0.243, 7.366], [1.477, 1.165, 12.039], [9.834, 8.829, 24.131], [2.83, 2.332, 22.562], [8.079, 4.736, 24.557], [8.083, 0.921, 23.042], [9.828, 2.334, 22.559], [4.581, 0.921, 23.045], [5.969, 6.009, 16.925], [8.126, 1.081, 20.904], [2.831, 7.579, 22.545], [1.082, 9.973, 24.562], [9.887, 6.366, 18.838], [8.085, 9.978, 24.563], [9.832, 5.052, 22.743], [6.333, 8.83, 24.134], [6.331, 10.306, 22.753], [1.084, 6.167, 23.025], [2.506, 6.844, 18.557], [0.925, 3.729, 20.691], [4.579, 9.977, 24.568], [2.104, 9.357, 20.013], [9.837, 7.58, 22.543], [2.833, 3.585, 24.143], [6.332, 3.588, 24.138], [8.08, 2.292, 24.514], [2.642, 2.438, 20.508], [9.83, 3.586, 24.141], [9.834, 10.306, 22.747], [4.825, 8.73, 19.852], [3.6, 3.338, 17.626], [8.281, 5.095, 19.045], [4.583, 2.29, 24.519], [4.611, 7.585, 17.061], [6.26, 7.526, 20.443], [1.082, 0.92, 23.041], [9.81, 2.489, 20.379], [1.134, 6.589, 20.809], [1.082, 7.531, 24.501], [9.796, 7.633, 20.397], [1.082, 4.73, 24.559], [1.147, 5.035, 19.085], [2.663, 9.272, 17.368], [7.961, 8.77, 20.481], [6.332, 5.053, 22.737], [8.085, 7.537, 24.496], [6.327, 2.332, 22.558], [2.834, 5.05, 22.745], [3.014, 7.726, 20.404], [8.083, 6.17, 23.023], [4.509, 1.464, 20.903], [4.584, 4.734, 24.559], [8.185, 6.28, 20.863], [2.832, 8.828, 24.133], [1.009, 1.189, 20.86], [8.373, 10.258, 19.199], [1.078, 2.287, 24.516], [4.617, 6.412, 20.964], [9.855, 1.159, 18.831], [6.637, 6.449, 18.772], [6.334, 7.583, 22.544], [7.229, 9.757, 14.608], [9.908, 3.858, 18.746], [3.171, 2.176, 16.085], [2.597, 1.567, 18.671], [6.803, 1.016, 18.706], [4.586, 7.536, 24.496], [10.147, 9.128, 19.092], [6.281, 2.223, 20.228], [2.832, 10.304, 22.749], [4.476, 4.797, 16.378], [3.013, 4.142, 19.496], [4.582, 6.169, 23.024], [1.214, 0.005, 18.596], [1.051, 2.218, 15.556], [7.875, 3.561, 20.268], [7.957, 2.38, 16.832], [2.558, 5.118, 15.043], [7.109, 1.952, 14.696], [8.637, 8.506, 15.955], [5.056, 10.035, 17.83], [1.912, 1.104, 13.567], [5.321, 3.101, 18.701], [1.795, 4.39, 17.267], [7.561, 9.333, 17.598], [0.692, 0.283, 16.574], [7.477, 4.575, 17.229], [6.032, 3.747, 13.09], [1.892, 9.57, 14.944], [5.802, 7.922, 13.849]]}, "structure_after_r2SCAN": {"cell_angstrom": [10.5, 10.5, 30.0], "elements": "O O Si O Si O Si O O O O Si O Si O O Si O O O O O O Si O O O O Si O O O Si Si Si O O Si O O Si O Si O O Si Si O O Si O Si Si O Si Si O O O O O O O O O O O Si O O Si Si Hf O O Hf O Hf Hf O O O O O O Hf O Hf O O O O O Hf Hf O Hf Hf O O Hf Hf O O Hf Hf Hf O O Hf O Hf O O O O O O Hf Hf O O O Hf O Hf O O O O O O O O O O O O Hf O O O Hf Hf Pb O Pb Pb O Pb Sr O O O O O O Pb Sr Pb", "tags": "1110001100010010101011111100111101111010010011000101000010111001101101012222221122122222112122221221112112112121112222121212112111211111211211211111111111111111", "positions_angstrom": [[7.248, 3.174, 10.834], [3.676, 5.451, 10.228], [0.594, 6.108, 11.03], [10.055, 2.446, 9.228], [4.059, 4.326, 6.278], [10.076, 6.903, 8.07], [3.404, 6.006, 11.734], [9.031, 0.709, 13.196], [9.13, 8.247, 6.191], [6.52, 6.773, 8.033], [8.006, 0.011, 6.123], [4.272, 8.758, 10.837], [5.602, 4.932, 6.212], [1.937, 6.441, 5.97], [1.19, 7.252, 10.013], [5.473, 0.71, 6.86], [3.842, 7.46, 16.892], [7.048, 4.171, 8.265], [7.223, 6.75, 12.246], [9.766, 10.467, 7.976], [8.842, 0.444, 10.43], [5.612, 8.132, 10.19], [3.457, 9.436, 9.598], [3.528, 0.569, 9.594], [4.877, 3.31, 9.501], [9.827, 6.68, 11.799], [3.003, 5.303, 5.432], [2.064, 6.485, 7.595], [9.399, 10.376, 11.841], [7.644, 6.792, 15.152], [2.113, 3.39, 9.583], [4.375, 5.449, 12.858], [3.913, 1.186, 6.705], [8.431, 7.457, 11.514], [6.458, 3.421, 9.541], [4.456, 9.873, 12.047], [1.81, 5.729, 12.046], [9.46, 9.825, 6.486], [3.09, 7.118, 15.497], [7.665, 1.368, 8.318], [1.809, 9.397, 6.228], [8.142, 7.66, 9.912], [6.841, 5.403, 7.21], [6.835, 9.361, 8.237], [8.735, 8.935, 12.116], [0.601, 3.252, 10.184], [6.793, 7.977, 9.092], [0.389, 10.054, 5.702], [3.007, 0.001, 5.995], [5.226, 0.841, 11.767], [3.948, 2.685, 5.986], [3.489, 4.157, 9.303], [1.074, 7.456, 8.431], [0.328, 6.162, 5.665], [9.141, 1.09, 8.992], [9.542, 6.713, 6.543], [4.711, 2.178, 12.431], [3.537, 4.511, 7.759], [5.079, 0.846, 10.105], [6.696, 0.48, 12.328], [0.082, 4.775, 10.271], [3.166, 1.264, 8.15], [1.465, 8.93, 7.79], [0.663, 2.511, 11.62], [3.501, 7.621, 11.65], [2.218, 7.992, 5.466], [0.501, 10.331, 11.705], [7.482, 0.59, 13.763], [8.254, 5.712, 6.43], [2.542, 1.061, 10.744], [6.946, 0.243, 7.366], [1.479, 1.122, 11.98], [10.807, 8.581, 23.771], [3.803, 2.083, 22.202], [9.052, 4.487, 24.197], [9.055, 0.673, 22.682], [10.801, 2.086, 22.199], [5.554, 0.673, 22.685], [6.806, 5.683, 16.536], [9.104, 0.873, 20.556], [3.803, 7.331, 22.185], [2.055, 9.725, 24.203], [10.872, 6.128, 18.46], [9.058, 9.73, 24.203], [10.805, 4.804, 22.383], [7.305, 8.582, 23.775], [7.303, 10.058, 22.393], [2.056, 5.919, 22.665], [3.407, 6.597, 18.218], [1.944, 3.472, 20.362], [5.551, 9.729, 24.208], [3.084, 9.09, 19.756], [10.81, 7.332, 22.183], [3.805, 3.337, 23.783], [7.304, 3.34, 23.778], [9.052, 2.043, 24.154], [3.617, 2.192, 20.145], [10.803, 3.338, 23.781], [10.806, 10.058, 22.387], [5.787, 8.406, 19.453], [4.453, 2.953, 17.146], [9.248, 4.88, 18.603], [5.556, 2.042, 24.159], [5.453, 7.262, 16.674], [7.222, 7.224, 20.069], [2.055, 0.672, 22.681], [10.766, 2.254, 20.016], [2.103, 6.301, 20.467], [2.054, 7.283, 24.141], [10.758, 7.353, 20.049], [2.055, 4.481, 24.199], [2.129, 4.79, 18.803], [3.664, 9.063, 17.135], [8.915, 8.484, 20.099], [7.305, 4.805, 22.377], [9.057, 7.289, 24.136], [7.3, 2.084, 22.198], [3.806, 4.802, 22.385], [3.994, 7.462, 20.062], [9.055, 5.922, 22.663], [5.468, 1.275, 20.536], [5.556, 4.486, 24.199], [9.145, 5.986, 20.466], [3.804, 8.58, 23.773], [1.967, 0.935, 20.473], [9.355, 9.972, 18.829], [2.05, 2.038, 24.156], [5.59, 6.122, 20.61], [10.797, 0.923, 18.505], [7.53, 6.165, 18.372], [7.307, 7.334, 22.184], [7.279, 9.745, 14.662], [10.902, 3.642, 18.454], [3.751, 1.824, 15.679], [3.556, 1.31, 18.315], [7.583, 0.471, 18.606], [5.558, 7.288, 24.136], [11.146, 8.878, 18.844], [7.269, 1.874, 19.888], [3.804, 10.056, 22.389], [5.326, 4.466, 15.909], [4.08, 3.824, 19.069], [5.555, 5.92, 22.664], [2.177, -0.259, 18.358], [1.474, 2.002, 15.612], [8.742, 3.29, 19.721], [8.237, 2.196, 16.591], [2.963, 4.98, 14.842], [7.069, 1.925, 14.569], [9.262, 8.481, 15.289], [6.105, 9.632, 17.374], [2.013, 1.04, 13.458], [6.402, 2.629, 17.933], [2.702, 4.116, 16.97], [8.614, 9.064, 17.203], [1.578, -0.044, 16.372], [8.423, 4.412, 16.768], [6.213, 3.699, 13.053], [3.192, 9.839, 14.75], [6.039, 7.652, 13.818]]}, "run_times": ["melt and quench of 2 cells with the learned potential PET-MAD, 64 runs (160 atoms): 2,044 to 4,398 s each on 4 vCPUs (AMD EPYC, Intel Xeon).", "r²SCAN relaxation, 128 runs (160 atoms): 132 to 1,260 s each on 16 vCPUs (AMD EPYC, Intel Xeon).", "HSE06 single point, 4 runs (160 atoms): 402 to 963 s each on 16 vCPUs (AMD EPYC, Intel Xeon)."]}